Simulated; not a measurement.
{"formula": "Sr3CaY3Te8", "space_group": "R-3m", "property": "relaxed structure and formation energy", "method": {"name": "r²SCAN+rVV10", "program": "dft"}, "notes": ["A learned potential took the relaxation's first steps, and DFT finished it. No distortion of lower symmetry was looked for, except any that an order of spins or orbitals brings, so the crystal may be unstable against one.", "The values with spin–orbit coupling rest on a further run, with no atom moved. All the others leave it out.", "The hull is built from a list of measured and predicted phases of these elements, in the same method. Most of those were relaxed by a learned potential and then loosely by DFT, which in a few left the potential's cell as it was.", "In our tests the cohesive energies of 22 transition metals missed by 0.4 eV per atom on average, and a compound carries its elements' errors in proportion.", "The states at the Fermi level are averaged over about 0.1 eV.", "A label such as Te1 counts that element's sites, in the structure's order.", "Our list of phases has no other structure of this formula, so none was compared."], "structure": {"cell": {"a": 8.902, "c": 22.539}, "sites": [["Sr", "9d", 0.5, 0, 0.5], ["Ca", "3a", 0, 0, 0], ["Y", "9e", 0.5, 0, 0], ["Te", "6c", 0, 0, 0.2561], ["Te", "18h", 0.1614, 0.8386, 0.5885]], "relaxed_in": "r²SCAN+rVV10", "before_relaxation": {"source": "a calculated one from the Alexandria database", "space_group": "R-3m", "cell": {"a": 8.959, "c": 22.772}, "sites": [["Sr", "9d", 0.5, 0, 0.5], ["Ca", "3a", 0, 0, 0], ["Y", "9e", 0.5, 0, 0], ["Te", "6c", 0, 0, 0.2564], ["Te", "18h", 0.1615, 0.8385, 0.5889]]}}, "values": {"formation_energy_eV_per_atom": -1.816, "energy_above_hull_meV_per_atom": 41, "cohesive_energy_eV_per_atom": 4.56, "band_gap_eV": 0.0, "states_at_fermi_level_per_eV_per_atom": 0.23, "unenhanced_sommerfeld_coefficient_mJ_per_K2_per_mol_of_atoms": 0.55, "density_g_per_cm3": 5.12, "volume_Å3_per_atom": 34.37, "magnetic_order": "none", "formation_energy_with_spin_orbit_eV_per_atom": -1.808, "band_gap_with_spin_orbit_eV": 0.0, "states_at_fermi_level_with_spin_orbit_per_eV_per_atom": 0.23, "dimensions_of_bonding": 3, "is_polar": false, "nearest_neighbours_Å": {"Y–Te": 3.08, "Ca–Te": 3.18, "Sr–Te": 3.27}, "neighbours": {"Sr": "6 Te (2 at 3.27 and 4 at 3.29 Å) [SrTe₆ octahedron, angles 86 to 94°]", "Ca": "6 Te at 3.18 Å [CaTe₆ octahedron]", "Y": "6 Te (4 at 3.08 and 2 at 3.10 Å) [YTe₆ octahedron]", "Te1": "3 Y at 3.10 Å and 3 Sr at 3.27 Å", "Te2": "2 Y at 3.08 Å, 1 Ca at 3.18 Å and 2 Sr at 3.29 Å"}, "lowest_mixture_of_other_formulas": [{"formula": "Y3Te4", "space_group": "C2/m", "share_of_atoms": 0.467, "formation_energy_eV_per_atom": -1.682, "structure_is_by_analogy": true}, {"formula": "SrTe", "space_group": "Fm-3m", "share_of_atoms": 0.4, "formation_energy_eV_per_atom": -2.04, "structure_is_from": "the Materials Project"}, {"formula": "CaTe", "space_group": "Fm-3m", "share_of_atoms": 0.133, "formation_energy_eV_per_atom": -1.927, "structure_is_from": "the Materials Project"}], "energy_above_that_mixture_meV_per_atom": 41}, "notes_on_the_results": {"notes": ["Through its 6 Te, Sr shares edges with 4 Sr, 2 Ca and 4 Y, and corners with 6 Y. Through its 6 Te, Ca shares edges with 6 Sr and 6 Y. Through its 6 Te, Y shares edges with 4 Sr, 2 Ca and 4 Y, and corners with 6 Sr.", "The formation energy is relative to fcc Sr (ferromagnetic in r²SCAN+rVV10, unlike the real metal; the moments lower that metal by about 8 meV per Sr atom), fcc Ca, hcp Y (ferromagnetic in r²SCAN+rVV10, unlike the real metal; the moments lower that metal by about 40 meV per Y atom) and trigonal Te.", "No lower state came from starting with parallel spins.", "Its Fermi level lies about 0.5 eV above a gap of about 1.1 eV, with 1 electron between them for every 15 atoms."], "on_the_method": {"known_error": "On compounds with a large volume per atom in our tests, it missed measured formation enthalpies by 0.06 eV per atom and volumes by 1.7% on average. Its competing phases and elements may have used any of our builds. Put on one zero, their energies agreed within 0.13 meV per atom in nine of ten, but about one magnetic run in fifty ended in another state."}}, "run_times": {"relaxation_and_ground_state": ["The learned potential PET-MAD, first guess at the structure, which DFT may not use (15 atoms): 17 s on 4 vCPUs (Intel Xeon).", "r²SCAN+rVV10 single point, 2 runs (15 atoms): 11 s (16 k-points, spin-polarised) and 11 s (4×4×4 k-mesh, light settings) on 4 vCPUs (AMD EPYC).", "r²SCAN+rVV10 single point, 3 runs (15 atoms): from 7 s (4×4×4 k-mesh, spin-polarised, light settings) to 11 s (6×6×6 k-mesh) on 16 vCPUs (AMD EPYC), summing to 29 s.", "r²SCAN+rVV10 relaxation (15 atoms, 108 k-points, 6 steps): 20 s on 16 vCPUs (AMD EPYC).", "r²SCAN+rVV10 single point with band energies (15 atoms, 108 k-points, bands at 60 k-points): 22 s on 16 vCPUs (AMD EPYC).", "r²SCAN+rVV10 single point with density of states (15 atoms, 50 k-points, 400-point k-mesh for the density of states): 13 s on 16 vCPUs (AMD EPYC).", "r²SCAN+rVV10+SOC single point with density of states (15 atoms, 50 k-points, 400-point k-mesh for the density of states): 1.8 min on 16 vCPUs (Intel Xeon).", "Together these used 54 vCPU-minutes."]}}